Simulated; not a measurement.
{"formula": "Fe2CrGa", "space_group": "F-43m", "property": "optical response and colour of a metal", "method": {"name": "r²SCAN", "program": "dft", "known_error": "In our tests on 21 metals, its reflectance near 633 nm missed the measured one by 4 percentage points in the median, but by 19 to 28 in copper, TiN and AuAl₂, and in an earlier test by 38 in VN."}, "notes": ["The spectrum is that of independent particles, without local fields or spin–orbit coupling. The free electrons' damping isn't calculated, but taken as 0.1 eV. The transitions between bands are smeared by 0.1 eV, and their lifetimes, which would smooth peaks and dips, are left out.", "A reflectance is a flat surface's at normal incidence, and the colour is that of its mirror reflection in daylight. They and ε are means over polarisations. The film is free-standing and has that mean ε, and the sunlight is AM1.5G. The sphere is far smaller than the wavelength, and a value for a range is a mean over photon energy. The dip is the lowest clear local minimum from 390 to 750 nm, and its place is only rough.", "These are the figures of the magnetic order that is given, and can change much with that order. The plasma energy and colour can be far off if the moments are false.", "The lowest plasmon is taken as the first energy at which ε₁ rises through zero with an ε₂ under 2, or under 5 if that zero is sharp. The strongest peak of energy loss can lie far higher. Over 8 eV ε₁ often grazes zero, so the plasmon can be many eV wide, and another zero could have counted. Its energy hasn't been tested against measurement.", "The remaining notes are on the crystal's structure and ground state.", "r²SCAN puts the magnetic metals Cr, Fe and Co too low in energy beside many of their compounds, so one that has been made can seem unstable, most of all where that element is among its competing phases.", "r²SCAN can give a metal moments that are too large, or that the real one lacks, and can choose the wrong order."], "values": {"unscreened_plasma_energy_of_free_electrons_eV": 4.18, "lowest_plasmon_eV": 15.94, "interband_onset_eV": null, "reflectance_percent": {"450 nm": 54, "550 nm": 53, "633 nm": 56, "650 nm": 59}, "permittivity_at_633_nm": {"ε1": -2.1, "ε2": 21}, "dip_in_reflectance": {"wavelength_nm": 490, "reflectance_percent": 45}, "interband_ε2": {"0.5 eV": 35, "0.75 eV": 20, "1 eV": 11, "1.25 eV": 30, "1.5 eV": 32, "2 eV": 20, "3 eV": 15, "5 eV": 6.0}, "plasmonic_quality_−ε1/ε2_at_633_nm": 0.1, "colour_CIELAB": {"L*": 77, "a*": 4, "b*": 1, "C*": 4}, "sunlight_absorbed_by_an_opaque_piece_percent": 45, "daylight_through_a_10_nm_film_percent": 24, "absorption_of_a_small_sphere_in_water_um2_per_um3": {"400 to 700 nm": 14, "700 to 1350 nm": 3.8}, "mean_interband_ε2_from_800_to_2500_nm": 24}, "structure": {"cell": {"a": 5.875}, "sites": [["Fe", "4a", 0, 0, 0], ["Fe", "4c", 0.25, 0.25, 0.25], ["Cr", "4b", 0.5, 0.5, 0.5], ["Ga", "4d", 0.75, 0.75, 0.75]], "relaxed_in": "r²SCAN", "starting_structure": "a calculated one from the Open Quantum Materials Database"}, "ground_state": {"method": "r²SCAN", "program": "dft", "energy_above_hull_meV_per_atom": 111, "magnetic_order": "ferrimagnetic"}, "notes_on_the_results": {"notes": ["The mean ε₁ first rises through zero at 0.90 eV, but with an ε₂ of 15 that is too damped to count as a plasmon. The lowest zero that is sharp, or has little loss, is the plasmon at 15.94 eV.", "Up to 8 eV, the mean ε₂ of the transitions between bands has local peaks of 34 at 1.6 eV, 21 at 2.7 eV and 8.2 at 6.1 eV. It is already over 1 at 0.3 eV, the lowest energy that is looked at, so no onset is given. A clear window, in which it stays under 1 just above the plasmon, is looked for only where the plasmon lies under 5 eV.", "Between 0.5 and 5 eV, a small sphere of it in water absorbs with its most prominent peak at 2.44 eV, where its cross-section for each volume is 16 μm² per μm³ and ε is 1.7 + 15i. By 5 eV that cross-section has risen further, to 86. The sphere's plasmon needs ε₁ near −3.5 and a small ε₂."]}, "run_times": {"this_property": ["r²SCAN single point with independent-particle optics (4 atoms, 16×16×16 k-mesh, 63 bands, k·p interpolation between the k-points, spin-polarised): 1.8 min on 4 vCPUs (Intel Xeon)."]}}